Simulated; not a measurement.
{"formula": "Na2MnIr2S6", "space_group": "C2/m", "property": "Mössbauer parameters", "of": {"nucleus": "193Ir"}, "method": {"name": "r²SCAN", "program": "dft", "known_error": "These runs use the DFT code's usual PAW data, as the ground state did."}, "notes": ["The hyperfine field rests on the calculated magnetic order, leaves out its orbital and dipolar parts, which can be as large, and isn't given as a value. It has hardly been tested at this nucleus, and may be several times off.", "Spin–orbit coupling is left out, which can move the gradients at and beside Ir. In our tests it moved some heavy elements' by next to nothing, and Bi's in Bi₂Se₃ by over half.", "The gradients are those of the magnetic state, whose order, uneven filling of the orbitals or slight distortion can give a site a gradient or an asymmetry that the structure's symmetry forbids.", "The remaining notes are on the crystal's structure and ground state.", "With spin–orbit coupling a gap in r²SCAN is usually too narrow, so it needn't be nearer the real one than the gap without.", "r²SCAN can choose the wrong magnetic order, or give one to a crystal that really has none."], "caution": "The crystal's structure or ground state is in some doubt; see the notes after the results.", "structure": {"cell": {"a": 6.137, "b": 10.663, "c": 6.793, "beta": 107.66}, "sites": [["Na", "4g", 0, 0.1658, 0], ["Mn", "2c", 0, 0, 0.5], ["Ir", "4h", 0, 0.3326, 0.5], ["S", "4i", 0.2687, 0, 0.3108], ["S", "8j", 0.2304, 0.1671, 0.6896]], "relaxed_in": "r²SCAN", "starting_structure": "a calculated one from the Alexandria database"}, "values": {"sites": {"Ir": {"isomer_shift_mm_per_s": -0.86, "quadrupole_splitting_mm_per_s": 1.1, "Vzz_1e21_V_per_m2": 7.06, "asymmetry": 0.28, "Vzz_axis": "at 63° to its shortest bond (to S)", "contact_hyperfine_field_T": null}}}, "ground_state": {"method": "r²SCAN", "program": "dft", "energy_above_hull_meV_per_atom": 33, "magnetic_order": "antiferromagnetic"}, "notes_on_the_results": {"notes": ["The parameters are for atoms at rest. Velocities are for the γ ray of 73 keV. The splitting has the sign of eQVzz, for the ground level's tabulated quadrupole moment Q of +751 mb (Stone, IAEA, INDC(NDS)-0833, 2021).", "At Ir the calculation gives a contact hyperfine field of size 9.3 T.", "By Löwdin's projections in the DFT code, Ir's d orbitals hold 7.83 electrons, and dxy + dx²−y² − (dxz + dyz)/2 − dz² is −0.04, with z along the axis of Vzz. These counts move charge from anions to cations, so they compare only between sites with like neighbours, and to about 0.03 electron. A positive imbalance makes Vzz more positive, but uneven p orbitals, which aren't counted, often outweigh it.", "The isomer shift is against Ir metal, from the density at the nucleus by a straight line that is fitted to the measured shifts of 7 sites. So few sites make the known error itself unsure, and five of them are complex ions, which we calculated in salts of our own choice.", "The remaining notes are on the crystal's structure and ground state.", "Without a U, the gap in r²SCAN of a compound with moments on an open d shell can be several times too narrow."]}, "run_times": {"this_property": ["r²SCAN single point with electric field gradients (22 atoms, 96 k-points, spin-polarised): 31 s on 16 vCPUs (Intel Xeon).", "r²SCAN single point (22 atoms, 96 k-points, spin-polarised): 92 s on 16 vCPUs (Intel Xeon).", "Together these used 33 vCPU-minutes."]}}